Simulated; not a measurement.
{"formula": "Pd3CuGe2", "space_group": "Ibam", "property": "plasma frequency and Fermi velocity", "method": {"name": "r²SCAN", "program": "The DFT code and BoltzTraP2 26.3.1", "known_error": "In our tests on 28 metals, its plasma frequencies missed the measured ones by 13% in the median and were mostly too high, most of all in the magnets Fe and FeSn, at 1.7 and 2.6 times the measured."}, "notes": ["BoltzTraP2 interpolated the bands from 1331 irreducible k-points. The sums over the Fermi surface are at 300 K, without spin–orbit coupling. The plasma frequency is Drude's, unscreened. All electrons are taken to have one mean free path λ, which isn't calculated. Correlations that make electrons heavier are left out."], "values": {"plasma_frequency_eV": 5.13, "rms_fermi_velocity_1e5_m_per_s": 5.74, "resistivity_times_mean_free_path_1e-16_ohm_m2": 11.5, "lowest_plasma_frequency_eV": 4.48, "highest_plasma_frequency_eV": 5.7, "resistivity_times_mean_free_path_along_best_axis_1e-16_ohm_m2": 10.1, "resistivity_times_mean_free_path_along_worst_axis_1e-16_ohm_m2": 15.4}, "structure": {"cell": {"a": 5.162, "b": 12.833, "c": 5.406}, "sites": [["Pd", "4a", 0, 0, 0.25], ["Pd", "8j", 0.2372, 0.3221, 0], ["Cu", "4b", 0.5, 0, 0.25], ["Ge", "8j", 0.2486, 0.1328, 0]], "relaxed_in": "r²SCAN", "starting_structure": "a calculated one from the Alexandria database"}, "ground_state": {"method": "r²SCAN", "program": "dft", "energy_above_hull_meV_per_atom": 83, "magnetic_order": "none"}, "notes_on_the_results": {"notes": ["The plasma frequency is 5.70 eV along c, 5.15 along b and 4.48 along a, with a root mean square of 5.13. On their own k-mesh, these sums have 0.46 states per eV and atom at the Fermi level.", "The resistivity times λ is 10.1 × 10⁻¹⁶ Ω m² along c, 10.3 along b and 15.4 along a, with a harmonic mean of 11.5."]}, "run_times": {"this_property": ["r²SCAN single point with band energies, 8 runs (12 atoms, 243 k-points): from 13 s (bands at 666 k-points) to 48 s (bands at 320 k-points) on 16 vCPUs, summing to 3.9 min.", "BoltzTraP2, band interpolation and Boltzmann transport, 4 runs (12 atoms, 6 bands): from 8 s (79 irreducible k-points) to 14 s (1,331 irreducible k-points) on 4 vCPUs (AMD EPYC), summing to 40 s.", "Together these used 64 vCPU-minutes."]}}